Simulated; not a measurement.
{"formula": "BiCu2O2(AsO4)", "space_group": "Pnma", "property": "electric field gradients and quadrupole couplings", "method": {"name": "r²SCAN+U (U = 3 eV on Cu)", "program": "dft", "known_error": "In our tests on 74 crystals, none a known magnet or with a U, 83 quadrupole couplings lay typically 10% from the measured ones, but small ones can be far off, and in four salts with nearly degenerate d orbitals Fe's Mössbauer splittings were mostly 1.6 to 3 times too large."}, "notes": ["The gradients are for atoms at rest. Vzz is the tensor's principal value of largest size. A coupling is the size of eQVzz/h, for the isotope's tabulated quadrupole moment Q (Stone, IAEA, INDC(NDS)-0833, 2021, and for Bi arXiv:2503.19488). A site's number counts its element's sites in the structure's order. The gradients are calculated with harder PAW data than usual, which can change the gradients at elements other than Bi by about a tenth.", "Spin–orbit coupling is left out, which can move the gradients at and beside Bi. In our tests it moved some heavy elements' by next to nothing, and Bi's in Bi₂Se₃ by over half.", "The remaining notes are on the crystal's structure and ground state.", "In our tests on ten oxides and oxychlorides of divalent Cu, the gap in r²SCAN with a U missed measured ones by 0.4 eV on average, and was from 1.0 too narrow to 0.4 too wide.", "r²SCAN+U can choose the wrong magnetic order, or give one to a crystal that really has none.", "Where Cu is beyond divalent, the gap and the moments can be false: r²SCAN with a U gave both to LaCuO₃, whose films are paramagnetic metals (Wang et al., arXiv:2504.07369, 2025)."], "caution": "The crystal's structure or ground state is in some doubt; see the notes after the results.", "values": {"sites": {"Bi": {"Vzz_1e21_V_per_m2": -40.9, "asymmetry": 0.09, "Vzz_axis": "at 36° to its shortest bond (to O)", "isotope": "209Bi", "quadrupole_coupling_size_MHz": 417, "highest_NQR_line_MHz": 69.5}, "Cu1": {"Vzz_1e21_V_per_m2": -11.3, "asymmetry": 0.13, "isotope": "63Cu", "quadrupole_coupling_size_MHz": 59.9, "highest_NQR_line_MHz": 30.1}, "Cu2": {"Vzz_1e21_V_per_m2": -10.6, "asymmetry": 0.13, "isotope": "63Cu", "quadrupole_coupling_size_MHz": 56.6, "highest_NQR_line_MHz": 28.4}, "As": {"Vzz_1e21_V_per_m2": -7.1, "asymmetry": 0.78, "isotope": "75As", "quadrupole_coupling_size_MHz": 53.4, "highest_NQR_line_MHz": 29.3}, "O1": {"Vzz_1e21_V_per_m2": 13.1, "asymmetry": 0.17, "isotope": "17O", "quadrupole_coupling_size_MHz": 8.11, "highest_NQR_line_MHz": 2.42}, "O2": {"Vzz_1e21_V_per_m2": 13.7, "asymmetry": 0.29, "isotope": "17O", "quadrupole_coupling_size_MHz": 8.48, "highest_NQR_line_MHz": 2.5}, "O3": {"Vzz_1e21_V_per_m2": -4.13, "asymmetry": 0.36, "isotope": "17O", "quadrupole_coupling_size_MHz": 2.55, "highest_NQR_line_MHz": 0.747}, "O4": {"Vzz_1e21_V_per_m2": 11.7, "asymmetry": 0.75, "isotope": "17O", "quadrupole_coupling_size_MHz": 7.24, "highest_NQR_line_MHz": 1.99}}}, "structure": {"cell": {"a": 12.244, "b": 5.27, "c": 7.701}, "sites": [["Bi", "4c", 0.0567, 0.25, 0.1466], ["Cu", "4c", 0.1307, 0.25, 0.7209], ["Cu", "4c", 0.3041, 0.25, 0.4585], ["As", "4c", 0.373, 0.25, 0.9796], ["O", "4c", 0.3771, 0.25, 0.7629], ["O", "4c", 0.4974, 0.25, 0.0676], ["O", "8d", 0.0885, 0.502, 0.8913], ["O", "8d", 0.1997, 0.0053, 0.5587]], "relaxed_in": "r²SCAN+U (U = 3 eV on Cu)", "starting_structure": "a calculated one from the Materials Project"}, "ground_state": {"method": "r²SCAN+U", "program": "dft", "energy_above_hull_meV_per_atom": 6, "magnetic_order": "antiferromagnetic"}, "notes_on_the_results": {"notes": ["Among the atoms of Bi, Vzz lies along 2 different directions.", "By Löwdin's projections, Bi's p orbital along the axis of Vzz holds 0.62 electrons, and the two across it 0.51 each on average. These counts move charge from anions to cations, so they compare only between sites with like neighbours, and to about 0.03 electron. In our tests an imbalance of under 0.2 electron followed the gradient poorly.", "The gradients are those of the magnetic state, whose order, uneven filling of the orbitals or slight distortion can give a site a gradient or an asymmetry that the structure's symmetry forbids. Where it makes a site's atoms differ, the largest is given. Vzz runs from −4.13 to −3.74 at O3. An NQR line leaves out the hyperfine field of that order, which would split it.", "The remaining notes are on the crystal's structure and ground state.", "In its magnetic order, a distortion shifts atoms by up to 0.01 Å, which is averaged out in the structure that is given.", "The electrons with a U may settle in several states, and this is the lowest that a search found in this cell."]}, "run_times": {"this_property": ["r²SCAN+U single point with electric field gradients (80 atoms, 48 k-points, spin-polarised, 800 eV cutoff): 5.8 min on 32 vCPUs (AMD EPYC).", "r²SCAN+U single point (80 atoms, 48 k-points, spin-polarised): 6.4 min on 16 vCPUs (AMD EPYC).", "Together these used 4.8 vCPU-hours."]}}